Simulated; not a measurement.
{"formula": "K3ScU2O9", "space_group": "P-3m1", "property": "orbital make-up of the electronic states", "method": {"name": "r²SCAN, with Löwdin's projections of the states", "program": "our DFT code", "known_error": "In our tests on 61 crystals, our DFT code and VASP agreed within 0.05 eV on a centre and 1 point on a share nine times in ten, but another choice of orbitals often changes a share by 10 to 60% of itself, and typically moves a centre by 0.1 eV, or by 0.3 for an early metal's d and 0.7 for a metal's p."}, "notes": ["Our DFT code projects the states on free atoms' orbitals, made orthogonal by Löwdin's method, and our own script averages over energy, so counts and shares are approximate.", "A shell's centre is the mean energy of the middle 80% of its filled states, over all its element's atoms, and its marks are the means around their 10% and 90% points. Its count includes its share of the bonds, so a formally empty shell has one too.", "What a shell has below the lowest energy that is counted, as in the 2s bands of N, O and F, is left out, so its count can be short.", "Energies are from the valence-band top, and states are counted down to −12 eV, or −17 for K 3p. A shell may have gaps between its marks, so its centre is a mean and needn't be a level. Weight in a distant band can pull a mark far out, and the centre too.", "In reality the 5f states of U are much changed by spin–orbit coupling and by correlation, which are left out, so their figures are only a rough guide.", "The shares of the highest filled and the lowest empty state are means over any states that are degenerate with them. Those within 0.3 eV can differ, since a flatter band nearby can outweigh that state.", "The rest of the states lies in shells that aren't named, such as most elements' outer s, or in no orbital, as between the atoms. Most metals' empty p shells aren't projected on, so their neighbours' counts and shares take in part of that weight.", "The d shells of Sc and U are wide enough to take in part of the neighbours' states, so their weight in the filled states can be too high.", "The remaining notes are on the crystal's structure and ground state.", "Where empty 5f levels set the gap, that in r²SCAN can be far narrower than a hybrid functional's, and we haven't tested it against measurement.", "With spin–orbit coupling a gap in r²SCAN is usually too narrow, so it needn't be nearer the real one than the gap without."], "structure": {"cell": {"a": 5.933, "c": 7.28}, "sites": [["K", "1a", 0, 0, 0], ["K", "2d", "1/3", "2/3", 0.3393], ["Sc", "1b", 0, 0, 0.5], ["U", "2d", "1/3", "2/3", 0.8234], ["O", "3e", 0.5, 0, 0], ["O", "6i", 0.169, 0.831, 0.6685]], "relaxed_in": "r²SCAN", "starting_structure": "a calculated one from the Alexandria database"}, "values": {"filled_shells": {"K 3p": {"electrons_per_atom": 6.0, "centre_eV": -11.66, "lower_mark_eV": -11.8, "upper_mark_eV": -11.6}, "Sc 3d": {"electrons_per_atom": 1.1, "centre_eV": -2.33, "lower_mark_eV": -3.7, "upper_mark_eV": -0.8}, "U 6d": {"electrons_per_atom": 1.8, "centre_eV": -3.1, "lower_mark_eV": -4.6, "upper_mark_eV": -2.0}, "U 5f": {"electrons_per_atom": 2.5, "centre_eV": -1.97, "lower_mark_eV": -2.9, "upper_mark_eV": -0.7}, "O 2p": {"electrons_per_atom": 4.7, "centre_eV": -1.95, "lower_mark_eV": -3.6, "upper_mark_eV": -0.5}}, "shares_within_0.3_eV_of_the_valence_band_top_percent": {"O 2p": 88, "U 5f": 5, "Sc 3d": 1, "the rest": 6}, "shares_within_0.3_eV_of_the_conduction_band_bottom_percent": {"U 5f": 100}, "shares_of_the_highest_filled_state_percent": {"O 2p": 87, "U 5f": 6, "U 6d": 1, "the rest": 6}, "shares_of_the_lowest_empty_state_percent": {"U 5f": 100}}, "ground_state": {"method": "r²SCAN", "program": "our DFT code", "energy_above_hull_meV_per_atom": 6, "magnetic_order": "none"}, "notes_on_the_results": {"notes": ["The highest energy at which K 3p holds most of the states is −11.54 eV, and the next band begins 7.15 eV above that."]}, "run_times": {"this_property": ["Our DFT code, r²SCAN single point with density of states (15 atoms, 100 k-points, 968-point k-mesh for the density of states): 13 s on 16 vCPUs (Intel Xeon)."]}}